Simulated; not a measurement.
{"material": "amorphous SiO₂/largely crystalline HfO₂ with an oxide layer of 50% Be and 50% Ti", "family": "dipole layers between amorphous silica and largely crystalline hafnia", "design": {"dopant": "Ti", "codopant": "Be", "share": 50}, "added_cations_1e14_per_cm2": {"Be": 3.63, "Ti": 3.63}, "method": "Learned potentials made this structure. NEP89 quenched the two films, and PET-MAD relaxed them, and then, with every mass set to 25 u, melted the middle of the stack at 5000 K, held it at 3200 K for 4.5 ps, cooled it to 1400 K in 9 ps and then to 100 K, and relaxed it. r²SCAN at 500 eV (PAW, Γ point, dipole correction) then relaxed it for up to 12 steps, towards 0.12 eV/Å. Atoms tagged 0 stayed where the potentials put them, and those tagged 2 moved as one body. The undoped stacks' and crystalline oxides' values were calculated beforehand in the DFT code, with the same PAW files. A threshold shift is the vacuum step of a blank, which is the same stack with a layer of HfO₂, less this stack's.", "check_against_measurements": "This method missed its check: for six elements, differences between mean shifts were 0.32 V off, where 0.25 was allowed and predicting no change gives 0.44. That supports a large change's direction, and not its size. The other quantities are unchecked. No measured shift was compared for Be. Measured with Ti alone, in other stacks: about +0.25 V for 1 nm of its oxide (Maeng et al., Applied Physics Letters 96, 082905, 2010).", "limits": "There is no silicon channel, gate metal or fixed charge, and the layer was put at the interface by hand. The potentials have no explicit long-range electrostatics. PET-MAD's energies favour large dipoles more than r²SCAN's do, so it probably exaggerates differences between layers. The slab's free faces can set its gap. The melt's height is fixed by an assumed volume for each oxide, which the added thickness mostly repeats.", "note": "This is one small glass. Its step scatters from glass to glass by 0.6 to 1.2 V, depending on the layer, so only the mean of many is a prediction. A state's shares are as the DFT code divides it among the atoms, and another division would give other shares.", "zero_of_the_shifts": "The blank only adds HfO₂ to HfO₂, which should shift nothing, yet its vacuum step lies 0.26 ± 0.05 V from that of the stack with no layer, for an unknown cause. So the zero of these shifts is unsure by about that much, and those from the blank were mostly more negative than the measured ones.", "threshold_shift_of_all_cells_V": {"mean": 0.081, "standard_error": 0.068, "cells": 128, "mean_from_the_stack_with_no_layer": 0.345}, "r2SCAN": {"vacuum_step_hafnia_less_silica_eV": -1.246, "slab_gap_eV": 2.721, "highest_filled_state_shares": {"O": 0.95, "Si": 0.0, "Hf": 0.05, "Ti": 0.0, "Be": 0.0}, "lowest_empty_state_shares": {"O": 0.2, "Si": 0.0, "Hf": 0.04, "Ti": 0.76, "Be": 0.0}, "threshold_shift_V": -0.313, "largest_force_left_eV_per_angstrom": 0.094, "dopants": {"Be": {"effective_coordination_number": 3.12, "oxygen_bond_angstrom": 1.562, "share_of_its_oxygens_on_Si": 0.31, "share_of_its_oxygens_on_Hf": 0.69}, "Ti": {"effective_coordination_number": 4.39, "oxygen_bond_angstrom": 1.885, "share_of_its_oxygens_on_Si": 0.25, "share_of_its_oxygens_on_Hf": 0.56}}, "Si_O_Si_bridges": 42, "oxygens_on_one_Si": 12, "O_O_bonds": 0}, "structure_from_the_learned_potentials": {"cell_angstrom": [10.5, 10.5, 28.0], "elements": "O O Si O O O O Si Si O O Si O O O Si O O Si Si Si O O Si O O O Si O O Si Si O O O O O Si Si O O O Si Si O O Si O O Si O O O O O O O O O Si O Si Si O O O O Si Si O O Si O Hf O Hf O Hf Hf O O Hf Hf O O O O Hf O O O O O O O Hf O Hf O Hf O Hf O O Hf O O Hf O O O Hf O Hf O O O O O Hf O O O Hf O O O O Hf Hf O Hf Hf Hf O O O Hf O O O O O Hf O O Ti O Ti O O Ti O Be O Be Be O Be O O Ti O O", "tags": "01110100010100111001001000001100110001001010111011101010000110101111011111221112112122221122211211111212211122222222111112111212122112122221122211111111111111111111", "positions_angstrom": [[2.293, 9.936, 7.058], [7.852, 0.468, 9.945], [4.4, 9.168, 16.019], [2.618, 5.791, 10.562], [10.026, 10.475, 7.263], [8.157, 5.884, 9.918], [7.614, 9.796, 5.954], [3.198, 8.731, 6.463], [0.568, 2.601, 8.531], [4.006, 1.761, 12.456], [9.346, 1.275, 5.166], [4.138, 0.328, 11.707], [1.461, 1.271, 8.538], [9.196, 4.045, 5.297], [6.357, 5.989, 12.599], [6.585, 6.082, 9.626], [5.838, 9.19, 15.207], [6.15, 9.936, 8.11], [1.002, 10.329, 7.957], [5.804, 4.566, 11.983], [3.392, 6.002, 7.339], [3.493, 7.612, 7.616], [9.493, 0.954, 15.314], [0.441, 7.893, 5.663], [5.853, 1.203, 6.148], [0.282, 7.858, 7.304], [1.754, 5.787, 7.406], [6.083, 5.442, 6.605], [6.089, 7.444, 10.404], [5.2, 0.361, 10.455], [0.398, 6.431, 8.115], [9.341, 2.633, 6.086], [5.819, 4.836, 10.374], [3.389, 3.25, 10.48], [2.081, 8.043, 5.391], [0.166, 2.857, 6.989], [4.703, 9.292, 5.981], [2.814, 4.453, 9.593], [6.062, 10.117, 6.493], [10.09, 9.16, 5.082], [1.874, 3.364, 12.73], [6.029, 2.026, 8.609], [2.579, 6.87, 11.812], [9.2, 10.286, 5.858], [1.151, 9.303, 9.205], [1.352, 3.896, 9.108], [1.326, 9.606, 10.771], [9.614, 5.577, 7.519], [10.398, 10.41, 11.04], [3.332, 3.16, 12.104], [9.834, 2.174, 9.527], [6.267, 6.156, 8.048], [2.636, 10.481, 11.149], [4.55, 5.86, 6.138], [8.651, 9.467, 16.954], [10.116, 6.56, 5.151], [7.469, 5.895, 5.832], [5.995, 3.833, 6.609], [8.076, 2.392, 7.066], [6.321, 0.56, 9.314], [4.697, 9.867, 12.832], [9.087, 5.544, 5.942], [9.28, 1.025, 10.541], [3.85, 4.76, 8.309], [9.114, 7.241, 11.967], [1.614, 8.162, 11.519], [4.109, 7.338, 12.126], [9.497, 6.183, 10.768], [6.465, 2.39, 7.091], [8.954, 1.772, 11.952], [0.121, 6.661, 9.674], [5.717, 7.408, 11.989], [7.565, 6.492, 15.068], [7.193, 2.983, 17.758], [4.646, 0.531, 20.909], [8.138, 1.793, 22.488], [2.009, 5.484, 16.408], [1.099, 5.644, 18.639], [0.386, 4.526, 13.268], [6.384, 2.944, 22.917], [6.356, 1.666, 19.051], [4.77, 0.436, 18.695], [9.884, 4.378, 21.385], [8.56, 3.112, 16.233], [4.646, 5.781, 20.903], [9.891, 0.502, 22.862], [1.135, 0.536, 20.904], [4.64, 7.04, 22.485], [0.863, 0.512, 17.499], [9.87, 9.79, 19.314], [9.894, 8.194, 22.915], [8.142, 8.509, 21.102], [4.643, 8.508, 21.096], [6.31, 9.688, 19.255], [10.022, 5.675, 17.166], [4.639, 1.793, 22.488], [4.763, 8.128, 17.259], [1.637, 7.015, 15.204], [7.086, 0.681, 13.886], [6.316, 6.787, 16.794], [6.649, 3.262, 12.393], [1.136, 1.794, 22.486], [0.389, 3.646, 15.283], [1.135, 3.26, 21.095], [1.138, 7.044, 22.482], [2.663, 10.06, 19.191], [9.136, 1.838, 18.267], [8.966, 4.996, 15.642], [6.395, 0.503, 22.859], [4.638, 3.255, 21.093], [2.888, 5.751, 22.847], [9.891, 9.63, 21.388], [8.134, 5.786, 20.904], [2.887, 4.374, 21.382], [8.136, 3.259, 21.097], [1.13, 5.784, 20.902], [4.704, 5.827, 17.72], [9.928, 4.571, 19.358], [7.524, 5.132, 17.227], [8.06, 0.083, 18.671], [3.168, 8.338, 15.285], [2.888, 8.191, 22.913], [3.507, 2.094, 18.828], [4.581, 4.014, 18.671], [6.478, 4.304, 19.303], [6.389, 5.751, 22.861], [2.345, 7.351, 18.376], [6.388, 8.193, 22.918], [0.959, 8.954, 18.338], [6.394, 9.626, 21.39], [8.146, 0.536, 20.906], [1.621, 1.554, 18.983], [8.641, 6.106, 18.827], [6.387, 4.378, 21.387], [0.544, 8.337, 16.352], [9.886, 2.945, 22.915], [2.888, 0.502, 22.855], [8.14, 7.041, 22.489], [2.887, 2.942, 22.913], [1.12, 3.107, 17.599], [10.305, 7.277, 19.002], [1.141, 8.51, 21.091], [9.885, 5.752, 22.857], [2.892, 9.626, 21.388], [5.384, 3.269, 17.052], [6.697, 8.403, 12.882], [7.882, 0.063, 15.503], [4.151, 0.05, 16.799], [7.936, 2.348, 13.242], [1.957, 6.225, 13.22], [7.361, 7.493, 18.188], [10.113, 2.07, 16.661], [8.922, 8.834, 14.552], [5.965, 9.77, 13.658], [7.107, 0.925, 16.853], [3.81, 7.092, 17.95], [1.368, 4.053, 16.364], [10.244, 6.211, 14.439], [9.626, 8.804, 15.982], [4.321, 4.365, 12.598], [2.724, 4.583, 19.278], [8.262, 7.499, 13.577], [8.898, 3.876, 13.761], [10.145, 4.917, 11.508]]}, "structure_after_r2SCAN": {"cell_angstrom": [10.5, 10.5, 28.0], "elements": "O O Si O O O O Si Si O O Si O O O Si O O Si Si Si O O Si O O O Si O O Si Si O O O O O Si Si O O O Si Si O O Si O O Si O O O O O O O O O Si O Si Si O O O O Si Si O O Si O Hf O Hf O Hf Hf O O Hf Hf O O O O Hf O O O O O O O Hf O Hf O Hf O Hf O O Hf O O Hf O O O Hf O Hf O O O O O Hf O O O Hf O O O O Hf Hf O Hf Hf Hf O O O Hf O O O O O Hf O O Ti O Ti O O Ti O Be O Be Be O Be O O Ti O O", "tags": "01110100010100111001001000001100110001001010111011101010000110101111011111221112112122221122211211111212211122222222111112111212122112122221122211111111111111111111", "positions_angstrom": [[2.293, 9.936, 7.058], [7.838, 0.471, 9.944], [4.26, 9.298, 15.868], [2.612, 5.794, 10.517], [10.026, 10.475, 7.263], [8.163, 5.804, 9.855], [7.614, 9.796, 5.954], [3.198, 8.731, 6.463], [0.568, 2.601, 8.531], [3.976, 1.744, 12.43], [9.346, 1.275, 5.166], [4.096, 0.314, 11.684], [1.461, 1.271, 8.538], [9.196, 4.045, 5.297], [6.325, 5.942, 12.571], [6.587, 5.999, 9.615], [5.769, 9.1, 15.158], [6.15, 9.936, 8.11], [1.002, 10.329, 7.957], [5.815, 4.492, 11.986], [3.392, 6.002, 7.339], [3.493, 7.612, 7.616], [9.088, 1.347, 14.912], [0.441, 7.893, 5.663], [5.853, 1.203, 6.148], [0.282, 7.858, 7.304], [1.754, 5.787, 7.406], [6.083, 5.442, 6.605], [6.074, 7.36, 10.362], [5.192, 0.332, 10.46], [0.398, 6.431, 8.115], [9.341, 2.633, 6.086], [5.861, 4.735, 10.366], [3.383, 3.232, 10.442], [2.081, 8.043, 5.391], [0.166, 2.857, 6.989], [4.703, 9.292, 5.981], [2.807, 4.444, 9.575], [6.062, 10.117, 6.493], [10.09, 9.16, 5.082], [1.844, 3.362, 12.648], [6.029, 2.026, 8.609], [2.567, 6.867, 11.763], [9.2, 10.286, 5.858], [1.137, 9.295, 9.191], [1.342, 3.9, 9.097], [1.305, 9.607, 10.752], [9.614, 5.577, 7.519], [10.376, 10.407, 11.017], [3.315, 3.142, 12.065], [9.826, 2.173, 9.513], [6.267, 6.156, 8.048], [2.602, 10.499, 11.098], [4.55, 5.86, 6.138], [8.652, 9.725, 16.695], [10.116, 6.56, 5.151], [7.469, 5.895, 5.832], [5.995, 3.833, 6.609], [8.076, 2.392, 7.066], [6.308, 0.56, 9.318], [4.57, 9.831, 12.828], [9.087, 5.544, 5.942], [9.267, 1.028, 10.524], [3.85, 4.76, 8.309], [9.089, 7.302, 11.8], [1.606, 8.169, 11.503], [4.095, 7.31, 12.084], [9.481, 6.169, 10.694], [6.465, 2.39, 7.091], [8.982, 1.789, 11.939], [0.128, 6.685, 9.657], [5.697, 7.339, 11.938], [7.498, 6.76, 14.871], [7.029, 3.208, 17.575], [4.455, 0.756, 20.653], [7.947, 2.018, 22.232], [1.869, 5.541, 16.24], [0.906, 5.806, 18.401], [0.364, 4.54, 13.184], [6.193, 3.169, 22.661], [6.217, 1.856, 18.828], [4.625, 0.659, 18.408], [9.693, 4.604, 21.129], [8.45, 3.37, 16.126], [4.454, 6.006, 20.647], [9.7, 0.727, 22.606], [0.944, 0.761, 20.648], [4.449, 7.265, 22.229], [0.658, 0.737, 17.172], [9.731, 10.027, 19.073], [9.703, 8.419, 22.659], [7.95, 8.734, 20.846], [4.452, 8.733, 20.84], [6.135, 9.906, 19.015], [9.868, 5.906, 16.909], [4.448, 2.018, 22.232], [4.576, 8.422, 17.24], [1.534, 7.094, 15.069], [6.918, 0.587, 13.681], [6.151, 7.126, 16.531], [6.647, 3.216, 12.476], [0.945, 2.019, 22.23], [0.352, 3.607, 15.132], [0.944, 3.485, 20.839], [0.946, 7.269, 22.226], [2.454, 10.258, 18.902], [8.962, 2.009, 18.048], [8.78, 5.215, 15.434], [6.204, 0.728, 22.603], [4.447, 3.48, 20.837], [2.696, 5.976, 22.591], [9.7, 9.856, 21.132], [7.943, 6.011, 20.648], [2.696, 4.599, 21.126], [7.944, 3.484, 20.841], [0.938, 6.009, 20.646], [4.532, 6.063, 17.4], [9.695, 4.801, 19.102], [7.322, 5.411, 16.987], [7.902, 0.284, 18.449], [3.097, 8.375, 15.152], [2.697, 8.416, 22.657], [3.322, 2.287, 18.55], [4.386, 4.268, 18.363], [6.263, 4.521, 19.045], [6.198, 5.976, 22.605], [2.15, 7.515, 18.109], [6.197, 8.418, 22.662], [0.774, 9.113, 18.085], [6.203, 9.851, 21.134], [7.955, 0.761, 20.65], [1.447, 1.705, 18.73], [8.448, 6.356, 18.57], [6.196, 4.603, 21.131], [0.463, 8.513, 16.102], [9.695, 3.17, 22.659], [2.697, 0.727, 22.599], [7.949, 7.266, 22.233], [2.696, 3.168, 22.657], [0.89, 3.304, 17.49], [10.122, 7.491, 18.752], [0.949, 8.736, 20.835], [9.694, 5.977, 22.601], [2.7, 9.852, 21.132], [5.238, 3.435, 16.819], [6.642, 8.415, 12.758], [7.69, 0.175, 15.315], [4.029, 0.263, 16.47], [8.017, 2.321, 13.286], [1.93, 6.213, 13.152], [7.241, 7.801, 17.901], [9.965, 2.239, 16.433], [8.956, 9.052, 14.287], [5.912, 9.735, 13.513], [6.909, 1.078, 16.627], [3.642, 7.295, 17.758], [1.261, 4.121, 16.216], [10.154, 6.318, 14.244], [9.589, 9.031, 15.71], [4.309, 4.336, 12.564], [2.545, 4.795, 19.035], [8.309, 7.66, 13.411], [8.865, 3.979, 13.65], [10.137, 4.913, 11.428]]}, "run_times": ["melt and quench of 2 cells with the learned potential PET-MAD, 64 runs (164 atoms): 2,217 to 6,527 s each on 4 vCPUs (AMD EPYC, Intel Xeon).", "r²SCAN relaxation, 128 runs (164 atoms): 104 to 839 s each on 16 vCPUs (AMD EPYC, Intel Xeon).", "HSE06 single point, 4 runs (164 atoms): 380 to 562 s each on 16 vCPUs (AMD EPYC)."]}